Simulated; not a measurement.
{"formula": "MnIn2Br6Cl2", "space_group": "C2/m", "property": "refractive index and optical absorption", "method": {"name": "r²SCAN+U+rVV10 by independent particles, moved to HSE06's gap, without excitons, local fields, phonons or spin–orbit coupling", "program": "dft", "known_error": "We have no test on magnets, and in our tests on 54 other crystals with direct gaps over 1.2 eV, it missed the refractive index measured below the gap by 3% on average."}, "notes": ["In a magnet one shift for all transitions is crude, and those within an ion's own shell, which colour many such crystals, are missing. Local fields would lower the index and the absorption most for light polarised perpendicular to its chains.", "Spin–orbit coupling, which is left out, may change the gap and this spectrum.", "The onsets share the error of HSE06's gap. We have no test on such magnets, and in our tests on 44 magnetic insulators of 3d metals HSE06 missed the measured gap by 0.7 eV on average.", "The remaining notes are on the crystal's structure and ground state.", "In our tests on five chlorides and bromides, the gap in r²SCAN with a U was up to 1.5 eV too narrow.", "r²SCAN+U+rVV10 can choose the wrong magnetic order, or give one to a crystal that really has none."], "caution": "The crystal's structure or ground state is in some doubt; see the notes after the results.", "values": {"refractive_index_at_long_wavelengths": 1.87, "electronic_permittivity": 3.51, "refractive_index_at_589_nm": 1.92, "refractive_index_at_589_nm_by_polarisation": {"along b": 1.89, "at 22° from c": 1.9, "at 17° from a": 1.98}, "birefringence_at_long_wavelengths": 0.075, "birefringence_at_589_nm": 0.082, "abbe_number": 23, "onset_of_direct_absorption_at_1_per_μm_eV": 3.74, "onset_above_band_gap_eV": 0.34, "onset_of_direct_absorption_at_10_per_μm_eV": 4.49, "direct_absorption_at_589_nm_per_μm": 0, "efficiency_of_an_ideal_solar_cell_0.5_μm_thick_by_direct_absorption_percent": 0.4}, "structure": {"cell": {"a": 14.033, "b": 7.738, "c": 6.411, "beta": 95.09}, "sites": [["Mn", "2a", 0, 0, 0], ["In", "4i", 0.1714, 0, 0.6121], ["Br", "4i", 0.3445, 0, 0.7145], ["Br", "8j", 0.0778, 0.2443, 0.7658], ["Cl", "4i", 0.1585, 0, 0.2339]], "relaxed_in": "r²SCAN+U+rVV10 (U = 1.7 eV on Mn)", "starting_structure": "a calculated one from the Open Quantum Materials Database"}, "ground_state": {"method": "r²SCAN+U+rVV10", "program": "dft", "energy_above_hull_meV_per_atom": 92, "magnetic_order": "antiferromagnetic"}, "notes_on_the_results": {"notes": ["Every transition is moved up by 0.72 eV, which makes the least direct gap 3.40 eV, as in HSE06. That is also its band gap.", "The transition across r²SCAN+U+rVV10's least direct gap is forbidden or nearly so: its Kane energy 2|p|²/m is under 0.01 eV. The first transition at that point whose mean Kane energy is 1 eV or more lies 0.32 eV higher.", "Direct absorption that is under 1 per μm, but can still matter in a thick piece, begins at the least direct gap of 3.40 eV.", "Some polarisation reaches 1 per μm at 3.71 eV, and at 3.99 eV all of them do, a spread of 0.27 eV. The first polarisation lies along b and the last at 13° from a, 90° apart.", "Up to 10 eV, the mean ε₂, smoothed by 0.1 eV, has peaks of 3.3 at 7.2 eV and 4.3 at 8.5 eV.", "The remaining notes are on the crystal's structure and ground state.", "The crystal's relaxation moved far from the starting structure."]}, "run_times": {"this_property": ["HSE06 single point with band energies (22 atoms, 12 k-points, bands at 6 k-points, spin-polarised): 47 s on 32 vCPUs (Intel Xeon).", "r²SCAN+U+rVV10 single point with independent-particle optics (22 atoms, 64 k-points, 32-point k-mesh for the optics, 227 bands, k·p interpolation between the k-points, spin-polarised): 58 s on 16 vCPUs (AMD EPYC).", "r²SCAN+U+rVV10 single point with independent-particle optics (22 atoms, 64 k-points, 1 k-point for the optics, 60 empty bands, spin-polarised): 1.8 min on 16 vCPUs (Intel Xeon).", "Together these used 69 vCPU-minutes."]}}